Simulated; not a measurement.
{"formula": "CrBr2·2H2O", "space_group": "C2/m", "property": "relaxed structure and formation energy", "method": {"name": "r²SCAN+U+rVV10 (U = 1 eV on Cr)", "program": "dft", "known_error": "On molecular and organic crystals with hydrogen in our tests, none with a Hubbard U, it put 14 formation energies 0.1 eV per atom below their measured enthalpies, and made volumes 5% too small, on average. Its competing phases and elements may have used any of our builds. Put on one zero, their energies agreed within 0.13 meV per atom in nine of ten, but about one magnetic run in fifty ended in another state."}, "notes": ["DFT took every step of the relaxation. No distortion of lower symmetry was looked for, except any that an order of spins or orbitals brings, so the crystal may be unstable against one.", "The hull is built from a list of measured and predicted phases of these elements, in the same method. Most of those were relaxed by a learned potential and then loosely by DFT, which in a few left the potential's cell as it was.", "The energies of the metals with a U, and of O₂, F₂ and Cl₂, each have a shift that is fitted to measured formation enthalpies.", "The formation energy leaves out zero-point energy, which matters with so much hydrogen.", "Our list of phases has no other structure of this formula, so none was compared.", "In our tests on oxides, the gap in r²SCAN with a U missed measured ones by 0.5 eV on average, and was about as often too wide as too narrow.", "r²SCAN+U+rVV10 can choose the wrong magnetic order, or give one to a crystal that really has none."], "caution": "Some of these results are doubtful; see the notes after them.", "values": {"formation_energy_eV_per_atom": -1.073, "energy_above_hull_meV_per_atom": 9, "band_gap_eV": 1.34, "gap_is_direct": false, "least_direct_gap_eV": 1.5, "density_g_per_cm3": 3.27, "volume_Å3_per_atom": 13.96, "magnetic_order": "ferromagnetic", "kind_of_order_is_decided_in_this_method": true, "net_moment_μB_per_formula_unit": 4.0, "dimensions_of_bonding": 1, "is_polar": false, "nearest_neighbours_Å": {"O–H": 0.98, "Cr–O": 2.02, "H–Br": 2.31}, "neighbours": {"Cr": "2 O at 2.02 Å (180° apart) and 4 Br (2 at 2.65 and 2 at 2.80 Å) [CrO₂Br₄ octahedron]", "O": "2 H at 0.98 Å (108° apart) and 1 Cr at 2.02 Å", "H": "1 O at 0.98 Å, facing 1 Br at 2.31 Å (O–H···Br 170°)", "Br": "2 H at 2.31 Å (bonded to other atoms) and 2 Cr at 2.65 and 2.80 Å (Cr–Br–Cr 92°)"}, "shortest_distances_of_other_pairs_Å": {"Cr–Cr": 3.91}, "lowest_mixture_of_other_formulas": [{"formula": "CrBr3·6H2O", "space_group": "R-3c", "share_of_atoms": 0.543, "formation_energy_eV_per_atom": -1.104, "structure_is_by_analogy": true}, {"formula": "CrBr3", "space_group": "R-3", "share_of_atoms": 0.198, "formation_energy_eV_per_atom": -0.996, "structure_is_from": "the Materials Project"}, {"formula": "CrO(OH)", "space_group": "Pmn2_1", "share_of_atoms": 0.148, "formation_energy_eV_per_atom": -1.933, "structure_is_from": "the Materials Project"}, {"formula": "H2", "share_of_atoms": 0.111}], "energy_above_that_mixture_meV_per_atom": 9}, "structure": {"cell": {"a": 7.602, "b": 8.499, "c": 3.909, "beta": 95.6}, "sites": [["Cr", "2a", 0, 0, 0], ["O", "4g", 0, 0.2376, 0], ["H", "8j", 0.0792, 0.3051, 0.1471], ["Br", "4i", 0.2511, 0, 0.5741]], "relaxed_in": "r²SCAN+U+rVV10 (U = 1 eV on Cr)", "before_relaxation": {"source": "a calculated one from the Open Quantum Materials Database", "space_group": "C2/m", "cell": {"a": 7.959, "b": 8.551, "c": 3.885, "beta": 98.27}, "sites": [["Cr", "2a", 0, 0, 0], ["O", "4g", 0, 0.2398, 0], ["H", "8j", 0.0869, 0.3081, 0.133], ["Br", "4i", 0.2467, 0, 0.6107]]}}, "notes_on_the_results": {"notes": ["Through its 2 O and 4 Br, Cr shares edges with 2 Cr.", "The strongest bonds, judged by their lengths, form chains, and the shortest contact between those is H–Br at 2.31 Å. Between atoms other than H it is O–Br at 3.27 Å.", "Started from a learned potential's guess instead, DFT relaxes the crystal into another form, which isn't clearly lower.", "The formation energy is relative to Cr's fitted energy, O₂'s fitted energy, H₂ molecules and solid Br₂.", "Occupations of the d shells' natural orbitals, out of 1 for each spin, with U = 1 eV on Cr: Cr, majority 0.99 × 3, 0.98, 0.23 and minority 0.15, 0.10, 0.05, 0.03, 0.02.", "The electrons with a U may settle in several states, and this is the lowest that a search found in this cell.", "The band gap is indirect, from the zone-boundary point k = (0, 1, 0.5) to the zone-boundary point k = (0, 1, 0). Both edges of the gap belong to the majority spin. The least direct gap within one spin lies at the zone-boundary point k = (0, 1, 0). Here k is in the reciprocal axes of the conventional cell."]}, "run_times": {"relaxation_and_ground_state": ["The learned potential PET-OMat, first guess at the structure, which DFT may not use (9 atoms): 16 s on 4 vCPUs (AMD EPYC).", "r²SCAN+U+rVV10 single point, 20 runs (spin-polarised): from 9 s (18 atoms, 24 k-points, light settings) to 20 s (9 atoms, 75 k-points) on 4 vCPUs, summing to 4.4 min.", "r²SCAN+U+rVV10 single point, 8 runs (spin-polarised, light settings): from 4 s (18 atoms, 32 k-points) to 10 s (36 atoms, 16 k-points) on 16 vCPUs, summing to 58 s.", "r²SCAN+U+rVV10 search for the lowest filling of the orbitals, 4 runs (spin-polarised, light settings): from 11 s (9 atoms, 24 k-points) to 14 s (18 atoms, 12 k-points) on 4 vCPUs, summing to 52 s.", "r²SCAN+U+rVV10 relaxation, 11 runs (spin-polarised): from 7 s (9 atoms, 75 k-points, 3 steps) to 44 s (18 atoms, 180 k-points, 5 steps) on 16 vCPUs, summing to 3.0 min.", "r²SCAN+U+rVV10 single point with band energies, 2 runs (9 atoms, 384 k-points, spin-polarised): 8 s (bands at 154 k-points) and 8 s (bands at 20 k-points) on 16 vCPUs (AMD EPYC).", "Together these used 90 vCPU-minutes."]}}